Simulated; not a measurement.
{"formula": "CsRbAgBi", "space_group": "Ama2", "property": "band gap", "method": {"name": "HSE06, without phonons or spin–orbit coupling, but for the values that name the coupling", "program": "dft", "known_error": "In our tests on 56 compounds of Tl, Pb or Bi, HSE06 without spin–orbit coupling missed the measured gap by 0.5 eV on average, and was usually too wide."}, "notes": ["HSE06's band edges were sought on its k-mesh, at points where the ground state's bands lie at or near their edges, and where its own levels pointed to a narrower gap. So a place that symmetry doesn't fix is usually taken from those bands, and is only rough.", "The change that spin–orbit coupling makes to the gap is from HSE06 made self-consistent with it.", "In our tests on 16 gaps under 4 eV, HSE06 with the coupling was 0.2 eV narrower than measured on average, and it can be 1 eV narrower in an ionic crystal.", "Coordinates of k are in the reciprocal axes of the conventional cell."], "caution": "The crystal's structure or ground state is in some doubt; see the notes after the results.", "values": {"band_gap_eV": 1.37, "gap_type": "indirect", "valence_top_at": "near k = (0.29, 0, 0.25)", "conduction_bottom_at": "Γ", "least_direct_gap_eV": 1.4, "least_direct_gap_at": "Γ", "band_gap_with_spin_orbit_eV": 1.03, "least_direct_gap_with_spin_orbit_eV": 1.31}, "structure": {"cell": {"a": 6.735, "b": 8.498, "c": 11.374}, "sites": [["Cs", "4b", 0.25, 0.1574, 0], ["Rb", "4b", 0.25, 0.1587, 0.3379], ["Ag", "4a", 0, 0, 0.6764], ["Bi", "4b", 0.25, 0.2582, 0.6675]], "relaxed_in": "r²SCAN+rVV10", "starting_structure": "a calculated one from the Open Quantum Materials Database"}, "ground_state": {"method": "r²SCAN+rVV10", "program": "dft", "energy_above_hull_meV_per_atom": 10, "band_gap_eV": 1.17, "band_gap_with_spin_orbit_eV": 0.9, "magnetic_order": "none"}, "notes_on_the_results": {"notes": ["The remaining notes are on the crystal's structure and ground state.", "The crystal lies 10 meV per atom above another structure of this formula, one from OQMD in space group P2_1/m."]}, "run_times": {"this_property": ["HSE06 single point with band energies, 2 runs (8 atoms): 16 s (3×3×3 k-mesh, bands at 2 k-points) and 52 s (60 k-points, bands at 5 k-points) on 16 vCPUs (Intel Xeon).", "HSE06+SOC single point with band energies (8 atoms, 3×3×3 k-mesh, bands at 2 k-points): 2.4 min on 16 vCPUs (Intel Xeon).", "Together these used 56 vCPU-minutes."]}}